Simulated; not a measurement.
{"formula": "ZnGe13Si17P", "space_group": "P1", "property": "Bader charges", "method": {"name": "r²SCAN, with Bader's analysis of the density", "program": "our DFT code", "known_error": "In our tests on over 100 crystals, our DFT code's and VASP's mean charges of an element differed by 0.01 e in the median, and by about 0.3 e at most, in perchlorates, where our DFT code's match a calculation with all the electrons."}, "notes": ["Sites are numbered by element in the order of the structure's list, and are given only where an element's atoms differ by 0.05 e or more.", "A Bader charge is not an oxidation state: in a salt it's usually smaller, and in an alloy it also counts how the atoms share the space.", "Our own script averages the atoms' charges, and gives any maximum of the density on a bond between two like atoms of a non-metal or metalloid to those atoms.", "Electrons between the atoms, as in an electride, count as an atom's unless the density has a maximum there."], "values": {"mean_charges_e": {"Zn": 0.26, "Ge": -0.17, "Si": 0.17, "P": -0.92}, "charges_of_unlike_sites_e": {"Ge1": -0.25, "Ge2": -0.27, "Ge3": -0.18, "Ge4": 0.09, "Ge5": -0.33, "Ge6": 0.09, "Ge7": -0.27, "Ge8": -0.09, "Ge9": -0.2, "Ge10": -0.13, "Ge11": -0.12, "Ge12": -0.19, "Ge13": -0.28, "Si1": 0.15, "Si2": 0.06, "Si3": 0.25, "Si4": 0.26, "Si5": 0.26, "Si6": 0.08, "Si7": 0.16, "Si8": 0.46, "Si9": 0.17, "Si10": 0.1, "Si11": 0.13, "Si12": 0.16, "Si13": 0.15, "Si14": 0.07, "Si15": 0.27, "Si16": 0.09, "Si17": 0.02}, "mean_basin_volumes_Å3": {"Zn": 16.9, "Ge": 22.7, "Si": 19.9, "P": 25.0}}, "structure": {"cell": {"a": 6.783, "b": 10.317, "c": 10.332, "alpha": 81.85, "beta": 83.81, "gamma": 70.98}, "sites": [["Zn", "1a", 0.0041, -0.0007, 0.0002], ["Ge", "1a", 0.3626, 0.8032, 0.3465], ["Ge", "1a", 0.3652, 0.6755, 0.7211], ["Ge", "1a", 0.3688, 0.2979, 0.8545], ["Ge", "1a", 0.492, 0.6914, 0.9323], ["Ge", "1a", 0.4944, 0.1865, 0.4271], ["Ge", "1a", 0.5017, 0.0573, 0.8039], ["Ge", "1a", 0.4984, 0.5608, 0.3038], ["Ge", "1a", 0.8654, 0.3604, 0.6619], ["Ge", "1a", 0.8737, 0.615, 0.9145], ["Ge", "1a", 0.8814, 0.9819, 0.7951], ["Ge", "1a", 0.9869, 0.3738, 0.8721], ["Ge", "1a", 0.9938, 0.1217, 0.6106], ["Ge", "1a", 0.9947, 0.5048, 0.4878], ["Si", "1a", 0.3612, 0.5488, 0.1033], ["Si", "1a", 0.3649, 0.1731, 0.2206], ["Si", "1a", 0.3682, 0.0443, 0.6002], ["Si", "1a", 0.3695, 0.4222, 0.4772], ["Si", "1a", 0.4915, 0.4372, 0.6779], ["Si", "1a", 0.4955, 0.3161, 0.0575], ["Si", "1a", 0.4968, 0.8157, 0.5498], ["Si", "1a", 0.502, 0.9389, 0.1733], ["Si", "1a", 0.8628, 0.2335, 0.0429], ["Si", "1a", 0.8658, 0.7396, 0.5372], ["Si", "1a", 0.8697, 0.86, 0.1644], ["Si", "1a", 0.8704, 0.1099, 0.4058], ["Si", "1a", 0.874, 0.4823, 0.285], ["Si", "1a", 0.9857, 0.8769, 0.3654], ["Si", "1a", 0.9907, 0.753, 0.7365], ["Si", "1a", 0.9928, 0.6279, 0.1212], ["Si", "1a", 0.9942, 0.2507, 0.2384], ["P", "1a", 0.3717, 0.9251, 0.98]], "relaxed_in": "r²SCAN", "starting_structure": "a calculated one from the Open Quantum Materials Database"}, "ground_state": {"method": "r²SCAN", "program": "our DFT code", "energy_above_hull_meV_per_atom": 50, "magnetic_order": "none"}, "notes_on_the_results": {"notes": ["The remaining notes are on the crystal's structure and ground state.", "The ground state's Fermi level lies about 0.5 eV below a gap of about 0.5 eV, with 1 hole between them for every 32 atoms."]}, "run_times": {"this_property": ["Our DFT code, r²SCAN single point with Bader charges (32 atoms, 144 k-points): 83 s on 16 vCPUs (AMD EPYC)."]}}